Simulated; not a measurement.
{"formula": "NiGa2O4", "space_group": "P4_122", "property": "magnetic ground state among collinear orders", "method": {"name": "r²SCAN+U (U = 2.4 eV on Ni)", "program": "dft", "known_error": "On oxides and halides with a U in our tests, it told rightly whether a magnet has a net moment or is an antiferromagnet in 158 of 184, missed measured ordered moments by 0.3 μB on average, and gave an order to 10 of 11 that really have none. Its competing phases and elements may have used one too. Put on one zero, their energies agreed within 0.13 meV per atom in nine of ten, but about one magnetic run in fifty ended in another state."}, "notes": ["The moments are spins alone, and a site's is that within a sphere whose radius is about 0.4 of its atom's shortest bond.", "A label such as O1 counts that element's sites, in the structure's order.", "In our tests on oxides of divalent Mn or Ni, the gap in r²SCAN with a U was mostly too narrow, by up to 1.8 eV."], "caution": "Some of these results are doubtful; see the notes after them.", "structure": {"cell": {"a": 5.85, "c": 8.252}, "sites": [["Ni", "4a", 0, 0.2445, 0], ["Ga", "4b", 0.5, 0.242, 0], ["Ga", "4c", 0.2536, 0.2536, 0.375], ["O", "8d", 0.0104, 0.2589, 0.7503], ["O", "8d", 0.259, 0.4862, 0.9901]], "relaxed_in": "r²SCAN+U (U = 2.4 eV on Ni)", "starting_structure": "a calculated one from the Open Quantum Materials Database"}, "values": {"magnetic_order": "antiferromagnetic", "kind_of_order_is_decided_in_this_method": true, "net_moment_μB_per_formula_unit": 0.0, "site_moments_μB": {"Ni": [1.69, -1.69], "O1": [0.08, -0.08], "O2": [0.03, -0.03]}, "list_of_orders": [{"order": "the ground state's order (spins opposed in none of the Ni–Ni pairs at 2.89 Å and all at 5.09 Å)", "energy_meV_per_magnetic_atom": -2.9}, {"order": "spins opposed in none of the Ni–Ni pairs at 2.89 Å and half at 5.09 Å", "energy_meV_per_magnetic_atom": -1.5}, {"order": "spins opposed in half of the Ni–Ni pairs at 2.89 Å and 1/3 at 5.09 Å", "energy_meV_per_magnetic_atom": -0.6}, {"order": "parallel spins", "energy_meV_per_magnetic_atom": 0}, {"order": "spins opposed in all of the Ni–Ni pairs at 2.89 Å and 1/3 at 5.09 Å", "energy_meV_per_magnetic_atom": 1.7}]}, "ground_state": {"method": "r²SCAN+U", "program": "dft", "energy_above_hull_meV_per_atom": 0}, "notes_on_the_results": {"notes": ["By their coarse meshes of k-points, the list's energies can be several meV off.", "Spins are parallel out to 5.02 Å, and opposed in all of the Ni–Ni pairs at 5.09 Å and in all at 5.85 Å. The spins form (110) layers 2.1 Å apart, two up and two down.", "This is the lowest state found from nine collinear starts. The list's distances and energies, per Ni, are from rougher runs with fewer k-points, on the structure relaxed from parallel spins. With the full k-points, and relaxed only where that promised a gain, this state lies 2.8 meV per Ni below parallel spins. Relaxing this order promised next to no gain, so its structure is the one to which the parallel start relaxed. The list leaves out further states, from +3.0 up."]}}